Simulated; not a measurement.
{"formula": "Re2P", "space_group": "Pnma", "property": "relaxed structure and ground state", "method": {"name": "r²SCANh", "program": "dft", "in_general": "The crystal is relaxed with density functional theory in a plane-wave PAW code, using r²SCANh, a hybrid of r²SCAN with a tenth of exact exchange, with spin. DFT starts from a learned potential's guess (PET-MAD or PET-OMat) where that lies near the starting structure, and from the starting structure too where the guess goes far. A few collinear magnetic orders are tried wherever a moment survives, and the relaxation keeps the starting symmetry unless such an order lowers it. All this is at 0 K, for perfectly ordered crystals, without zero-point energy, spin–orbit coupling, a Hubbard U or long-range dispersion forces. Here r²SCAN relaxes each crystal first and searches its magnetic orders. r²SCANh then relaxes it again on a coarser k-mesh, and its energy is corrected to the usual mesh by the change that r²SCAN shows between the two. That leaves an error of about 2 meV per atom in an insulator, and up to 20 in a metal. Where both functionals give a crystal no moments and a gap of over 0.15 eV, and r²SCAN shows that the coarser mesh displaces its structure, that is corrected in the same way."}, "notes": ["r²SCANh began from r²SCAN's result, and ran on a coarser k-mesh. Its energy is corrected to the usual mesh by the change that r²SCAN shows between the two, which in a metal leaves it uncertain by 5 to 20 meV per atom."], "structure": {"cell": {"a": 5.505, "b": 2.941, "c": 10.014}, "sites": [["Re", "4c", 0.147, 0.25, 0.2135], ["Re", "4c", 0.1755, 0.25, 0.9352], ["P", "4c", 0.0996, 0.25, 0.6015]], "relaxed_in": "r²SCANh", "starting_structure": "a measured one from the Crystallography Open Database", "before_relaxation": {"space_group": "Pnma", "cell": {"a": 5.54, "b": 2.939, "c": 10.04}, "sites": [["Re", "4c", 0.148, 0.25, 0.215], ["Re", "4c", 0.1705, 0.25, 0.9345], ["P", "4c", 0.105, 0.25, 0.61]]}}, "values": {"volume_Å3_per_atom": 13.51, "density_g_per_cm3": 16.53, "formation_energy_eV_per_atom": -0.352, "band_gap_eV": 0.0, "magnetic_order": "none"}, "measured": ["Measured at an unlisted temperature: a = 5.540 Å, b = 2.939 Å and c = 10.040 Å (Wyckoff, Crystal Structures, volume 1, 1963; COD 9009204). The relaxed volume is 0.8% smaller. In the measured cell, the relaxed fractional coordinates put every atom within 0.09 Å of its measured place."], "notes_on_the_results": {"notes": ["Relaxed Re₂P: space group Pnma, 12 atoms in the primitive cell, 13.51 Å³ per atom, 16.53 g/cm³", "Neighbours: Re1 has 4 P (2 at 2.32 and 2 at 2.73 Å, the nearest two 79° apart) and 9 Re at 2.74 to 2.94 Å. Re2 has 3 P (1 at 2.36 and 2 at 2.54 Å) and 9 Re at 2.74 to 2.94 Å [1 more P at 3.19 Å]. P has 7 Re at 2.32 to 2.73 Å and 2 P at 2.74 Å.", "Formation energy: −0.352 eV per atom, from hcp Re (space group P6_3/mmc) and black P (space group Cmce; measured enthalpies usually start from red P or else from white P, which lies higher).", "Magnetism: no moments. No lower state with moments came from a search in r²SCAN, or from a start with high spins in r²SCANh.", "r²SCAN had relaxed the crystal to 13.64 Å³ per atom.", "Band gap (r²SCANh): none, so it is a metal."]}, "run_times": {"this_calculation": ["r²SCAN single point, 7 runs (12 atoms): from 7 s (72 k-points) to 19 s (210 k-points, spin-polarised, light settings) on 4 vCPUs (AMD EPYC), summing to 98 s.", "r²SCAN relaxation (12 atoms, 240 k-points, 7 steps): 9 s on 16 vCPUs (AMD EPYC).", "r²SCANh single point, 3 runs (12 atoms, 72 k-points): from 80 s to 2.7 min (spin-polarised) on 16 vCPUs (AMD EPYC), summing to 6.2 min.", "r²SCANh relaxation (12 atoms, 72 k-points, 7 steps): 5.5 min on 16 vCPUs (Intel Xeon).", "Together these used 3.3 vCPU-hours."]}}